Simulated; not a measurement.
{"formula": "Ta8Mo", "space_group": "I4/mmm", "property": "relaxed structure and formation energy", "method": {"name": "r²SCAN", "program": "dft", "known_error": "On alloys and other crystals with few anions or none in our tests, it missed measured formation enthalpies by 0.05 eV per atom and volumes by 1.5% on average. Its competing phases and elements may have used one too. Put on one zero, their energies agreed within 0.13 meV per atom in nine of ten, but about one magnetic run in fifty ended in another state."}, "notes": ["A learned potential took the relaxation's first steps, and DFT finished it. No distortion of lower symmetry was looked for, except any that an order of spins or orbitals brings, so the crystal may be unstable against one.", "The values with spin–orbit coupling rest on a further run, with no atom moved. All the others leave it out.", "The hull is built from a list of measured and predicted phases of these elements, in the same method. Most of those were relaxed by a learned potential and then loosely by DFT, which in a few left the potential's cell as it was.", "In our tests the cohesive energies of 22 transition metals missed by 0.4 eV per atom on average, and a compound carries its elements' errors in proportion.", "The states at the Fermi level are averaged over about 0.1 eV.", "A label such as Ta1 counts that element's sites, in the structure's order.", "The formation energy is relative to bcc Ta and bcc Mo.", "Our list of phases has no other structure of this formula, so none was compared."], "structure": {"cell": {"a": 9.882, "c": 3.268}, "sites": [["Ta", "8h", 0.3374, 0.3374, 0], ["Ta", "8i", 0.3348, 0, 0], ["Mo", "2a", 0, 0, 0]], "relaxed_in": "r²SCAN", "before_relaxation": {"source": "a calculated one from the Alexandria database", "space_group": "I4/mmm", "cell": {"a": 9.907, "c": 3.288}, "sites": [["Ta", "8h", 0.337, 0.337, 0], ["Ta", "8i", 0.3344, 0, 0], ["Mo", "2a", 0, 0, 0]]}}, "values": {"formation_energy_eV_per_atom": -0.044, "energy_above_hull_meV_per_atom": 17, "cohesive_energy_eV_per_atom": 7.74, "band_gap_eV": 0.0, "states_at_fermi_level_per_eV_per_atom": 1.11, "unenhanced_sommerfeld_coefficient_mJ_per_K2_per_mol_of_atoms": 2.62, "density_g_per_cm3": 16.06, "volume_Å3_per_atom": 17.73, "magnetic_order": "none", "formation_energy_with_spin_orbit_eV_per_atom": -0.046, "band_gap_with_spin_orbit_eV": 0.0, "states_at_fermi_level_with_spin_orbit_per_eV_per_atom": 1.14, "dimensions_of_bonding": 3, "is_polar": false, "nearest_neighbours_Å": {"Ta–Mo": 2.8, "Ta–Ta": 2.83}, "neighbours": {"Ta1": "2 Mo at 2.80 Å and 12 Ta at 2.85 to 3.33 Å", "Ta2": "13 Ta (8 at 2.83 to 2.85 and 5 at 3.26 to 3.33 Å) and 1 Mo at 3.31 Å", "Mo": "12 Ta (8 at 2.80 and 4 at 3.31 Å) and 2 Mo at 3.27 Å"}, "lowest_mixture_of_other_formulas": [{"formula": "Ta", "space_group": "P-42_1m", "share_of_atoms": 0.611, "formation_energy_eV_per_atom": -0.01, "lies_below_the_elements_reference": true, "structure_is_from": "the Materials Project"}, {"formula": "Ta5Mo2", "space_group": "C2/m", "share_of_atoms": 0.389, "formation_energy_eV_per_atom": -0.141, "structure_is_from": "Alexandria"}], "energy_above_that_mixture_meV_per_atom": 17}, "notes_on_the_results": {"notes": ["The relaxed crystal is itself among the listed phases, one from Alexandria.", "No lower state came from starting with parallel or opposed spins."]}, "run_times": {"relaxation_and_ground_state": ["The learned potential PET-MAD, first guess at the structure, which DFT may not use (9 atoms): 12 s on 4 vCPUs (AMD EPYC).", "r²SCAN single point, 17 runs: from 10 s (9 atoms, 192 k-points, spin-polarised, light settings) to 33 s (18 atoms, 96 k-points, spin-polarised, light settings) on 4 vCPUs, summing to 5.1 min.", "r²SCAN single point (18 atoms, 96 k-points, spin-polarised, light settings): 28 s on 16 vCPUs (AMD EPYC).", "r²SCAN relaxation, 2 runs (9 atoms): 7 s (375 k-points, 5 steps) and 9 s (648 k-points, 4 steps) on 16 vCPUs (AMD EPYC).", "r²SCAN single point with band energies (9 atoms, 375 k-points, bands at 134 k-points): 11 s on 16 vCPUs (AMD EPYC).", "r²SCAN single point with density of states (9 atoms, 135 k-points, 1,080-point k-mesh for the density of states): 13 s on 4 vCPUs (AMD EPYC).", "r²SCAN+SOC single point with density of states (9 atoms, 135 k-points, 1,080-point k-mesh for the density of states): 15 s on 16 vCPUs (AMD EPYC).", "Together these used 41 vCPU-minutes."]}}